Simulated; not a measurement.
{"formula": "ZrSnSi2O7", "space_group": "C2", "property": "second-order optical susceptibility", "method": {"name": "r²SCAN perturbation theory to third order, for the electrons at low frequency with the ions held", "program": "The DFT code, with our own scripts for the figures over directions", "known_error": "In our tests on 17 crystals with gaps over 1.5 eV in r²SCAN, a main entry was typically 15% from the one measured with infrared light and at worst 3 times it, in NaNO₂, and small entries were far rougher."}, "notes": ["The response has local fields but no excitons, and keeps r²SCAN's own gap, which is about 3.5 eV on its k-mesh, though a mesh can miss the band edges.", "d is half of χ⁽²⁾, in Voigt's notation with x along a, y along b and z normal to both. Symmetry, and Kleinman's at low frequency, gives the entries that aren't listed, and all change sign in the inverted crystal.", "A powder's d is Kurtz and Perry's root mean square over orientations, which ignores phase matching. The largest d is a size, without its sign.", "Miller's ratio is the powder's d over the cube of the mean linear susceptibility.", "Where a cation has a lone pair, as Pb, Bi and Sn can, r²SCAN can greatly overstate the polar distortion, as it did in PbTiO₃ and Sn₂P₂S₆.", "The values leave out spin–orbit coupling.", "The remaining notes are on the crystal's structure and ground state.", "The gap in r²SCAN is typically 20 to 30% too narrow, by our tests."], "structure": {"cell": {"a": 7.02, "b": 8.729, "c": 4.664, "beta": 100.35}, "sites": [["Zr", "2a", 0, 0, 0], ["Sn", "2a", 0, 0.3923, 0], ["Si", "4c", 0.2116, 0.6828, 0.4285], ["O", "2b", 0, 0.6304, 0.5], ["O", "4c", 0.1375, 0.1949, 0.2633], ["O", "4c", 0.1836, 0.8407, 0.2375], ["O", "4c", 0.2082, 0.0462, 0.7556]], "relaxed_in": "r²SCAN", "starting_structure": "a calculated one from the Open Quantum Materials Database"}, "values": {"powder_d_pm_per_V": 3.34, "largest_d_with_pump_and_harmonic_polarised_alike_pm_per_V": 6.56, "light_polarised_for_that_d": "along b", "d_pm_per_V": {"d22": 6.56, "d14": -1.65, "d16": -1.44, "d23": 1.43}, "refractive_indices_for_light_polarised": {"at θ = 1° from z and φ = 0° from x": 1.903, "along b": 1.984, "at θ = 89° from z and φ = 180° from x": 2.042}, "miller_ratio_pm_per_V": 0.136}, "ground_state": {"method": "r²SCAN", "program": "dft", "energy_above_hull_meV_per_atom": 100, "magnetic_order": "none"}, "run_times": {"this_property": ["r²SCAN DFPT Raman tensors and χ⁽²⁾ with their ground state (11 atoms, 36 k-points, 80-point k-mesh for the density and further k-points of its own for the field's response): 1.9 min on 16 vCPUs (Intel Xeon)."]}}